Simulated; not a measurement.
{"formula": "Mn2Pd8Si", "space_group": "Immm", "property": "plasma frequency and Fermi velocity", "method": {"name": "r²SCAN", "program": "The DFT code and BoltzTraP2 26.3.1", "known_error": "In our tests on 28 metals, its plasma frequencies missed the measured ones by 13% in the median and were mostly too high, most of all in the magnets Fe and FeSn, at 1.7 and 2.6 times the measured."}, "notes": ["BoltzTraP2 interpolated the bands from 748 irreducible k-points. The sums over the Fermi surface are at 300 K, without spin–orbit coupling. The plasma frequency is Drude's, unscreened. All electrons are taken to have one mean free path λ, which isn't calculated. Correlations that make electrons heavier are left out.", "These are the figures of the magnetic order that is given, and can change much with that order.", "The remaining notes are on the crystal's structure and ground state.", "r²SCAN can give a metal moments that are too large, or that the real one lacks, and can choose the wrong order."], "structure": {"cell": {"a": 4.425, "b": 5.649, "c": 13.264}, "sites": [["Mn", "4i", 0, 0, 0.1885], ["Pd", "4g", 0, 0.2475, 0], ["Pd", "4j", 0.5, 0, 0.3161], ["Pd", "8l", 0, 0.2596, 0.3651], ["Si", "2c", 0.5, 0.5, 0]], "relaxed_in": "r²SCAN", "starting_structure": "a calculated one from the Alexandria database"}, "values": {"plasma_frequency_eV": 3.41, "rms_fermi_velocity_1e5_m_per_s": 4.77, "resistivity_times_mean_free_path_1e-16_ohm_m2": 21.7, "lowest_plasma_frequency_eV": 2.72, "highest_plasma_frequency_eV": 3.95, "resistivity_times_mean_free_path_along_best_axis_1e-16_ohm_m2": 17.8, "resistivity_times_mean_free_path_along_worst_axis_1e-16_ohm_m2": 30.9}, "ground_state": {"method": "r²SCAN", "program": "dft", "energy_above_hull_meV_per_atom": 56, "magnetic_order": "antiferromagnetic"}, "notes_on_the_results": {"notes": ["The plasma frequency is 3.95 eV along b, 3.44 along a and 2.72 along c, with a root mean square of 3.41. On their own k-mesh, these sums have 0.29 states per eV and atom at the Fermi level.", "The resistivity times λ is 17.8 × 10⁻¹⁶ Ω m² along b, 20.0 along a and 30.9 along c, with a harmonic mean of 21.7."]}, "run_times": {"this_property": ["r²SCAN single point with band energies, 14 runs (22 atoms, 270 k-points, spin-polarised): from 44 s (bands at 50 k-points) to 3.2 min (bands at 187 k-points) on 16 vCPUs, summing to 25 min.", "BoltzTraP2, band interpolation and Boltzmann transport, 4 runs (22 atoms): from 4 s (20 bands, 50 irreducible k-points) to 10 s (22 bands, 748 irreducible k-points) on 4 vCPUs (AMD EPYC), summing to 27 s.", "Together these used 6.7 vCPU-hours."]}}